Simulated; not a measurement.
{"formula": "LiMnAsO4", "space_group": "Pnma", "property": "relaxed structure and formation energy", "method": {"name": "r²SCAN+U (U = 1.7 eV on Mn)", "program": "dft", "known_error": "On oxides and halides with a U in our tests, it missed measured formation enthalpies by 0.03 eV per atom and volumes by 1% on average. Its competing phases and elements may have used any of our builds. Put on one zero, their energies agreed within 0.13 meV per atom in nine of ten, but about one magnetic run in fifty ended in another state."}, "notes": ["A learned potential took the relaxation's first steps, and DFT finished it. No distortion of lower symmetry was looked for, except any that an order of spins or orbitals brings, so the crystal may be unstable against one.", "The hull is built from a list of measured and predicted phases of these elements, in the same method. Most of those were relaxed by a learned potential and then loosely by DFT, which in a few left the potential's cell as it was.", "The energies of the metals with a U, and of O₂, F₂ and Cl₂, each have a shift that is fitted to measured formation enthalpies.", "A label such as O1 counts that element's sites, in the structure's order.", "The formation energy is relative to bcc Li, Mn's fitted energy, black As (not its usual form) and O₂'s fitted energy.", "Our list of phases has no other structure of this formula, so none was compared.", "In our tests on oxides of divalent Mn or Ni, the gap in r²SCAN with a U was mostly too narrow, by up to 1.8 eV.", "r²SCAN+U can choose the wrong magnetic order, or give one to a crystal that really has none."], "values": {"formation_energy_eV_per_atom": -1.954, "energy_above_hull_meV_per_atom": 0, "band_gap_eV": 2.7, "gap_is_direct": false, "least_direct_gap_eV": 2.83, "density_g_per_cm3": 4.1, "volume_Å3_per_atom": 11.62, "magnetic_order": "antiferromagnetic", "kind_of_order_is_decided_in_this_method": true, "net_moment_μB_per_formula_unit": 0.0, "dimensions_of_bonding": 3, "is_polar": false, "nearest_neighbours_Å": {"As–O": 1.68, "Mn–O": 2.13, "Li–O": 2.15}, "neighbours": {"Li": "6 O (2 at 2.15, 2 at 2.17 and 2 at 2.23 Å) [LiO₆ octahedron, angles 75 to 105°]", "Mn": "6 O at 2.13 to 2.30 Å [MnO₆ octahedron, angles 70 to 111°]", "As": "4 O (1 at 1.68, 1 at 1.69 and 2 at 1.71 Å) [AsO₄ tetrahedron, angles 101 to 115°]", "O1": "1 As at 1.69 Å, 1 Mn at 2.15 Å and 2 Li at 2.15 Å", "O2": "1 As at 1.68 Å, 2 Li at 2.17 Å and 1 Mn at 2.25 Å", "O3": "1 As at 1.71 Å, 2 Mn at 2.13 and 2.30 Å and 1 Li at 2.23 Å"}, "shortest_distances_of_other_pairs_Å": {"Li–Li": 3.08, "Li–Mn": 3.35, "Mn–Mn": 3.98}, "lowest_mixture_of_other_formulas": [{"formula": "Mn3(AsO4)2", "space_group": "P2_1/c", "share_of_atoms": 0.619, "formation_energy_eV_per_atom": -1.819}, {"formula": "Li3AsO4", "space_group": "Pmn2_1", "share_of_atoms": 0.381, "formation_energy_eV_per_atom": -2.161, "structure_is_from": "the Materials Project"}], "energy_above_that_mixture_meV_per_atom": -5}, "structure": {"cell": {"a": 10.734, "b": 6.164, "c": 4.916}, "sites": [["Li", "4a", 0, 0, 0], ["Mn", "4c", 0.2229, 0.25, 0.484], ["As", "4c", 0.41, 0.25, 0.9249], ["O", "4c", 0.0538, 0.25, 0.7169], ["O", "4c", 0.407, 0.25, 0.2657], ["O", "8d", 0.1639, 0.5358, 0.2753]], "relaxed_in": "r²SCAN+U (U = 1.7 eV on Mn)", "before_relaxation": {"source": "a calculated one from the Materials Project", "space_group": "Pnma", "cell": {"a": 10.916, "b": 6.246, "c": 4.999}, "sites": [["Li", "4a", 0, 0, 0], ["Mn", "4c", 0.2234, 0.25, 0.4898], ["As", "4c", 0.4091, 0.25, 0.929], ["O", "4c", 0.0527, 0.25, 0.715], ["O", "4c", 0.4065, 0.25, 0.271], ["O", "8d", 0.1655, 0.5354, 0.2782]]}}, "notes_on_the_results": {"notes": ["Through its 6 O, Li shares edges with 2 Li, 2 Mn and 2 As, and corners with 4 Mn and 2 As. Through its 6 O, Mn shares edges with 2 Li and 1 As, and corners with 4 Li, 4 Mn (Mn–O–Mn 128°) and 4 As. Through its 4 O, As shares edges with 2 Li and 1 Mn, and corners with 2 Li and 4 Mn.", "The relaxed crystal is itself among the listed phases, one from the Materials Project, and the Materials Project or the COD lists a sample in its space group.", "Occupations of the d shells' natural orbitals, out of 1 for each spin, with U = 1.7 eV on Mn: Mn, majority 1.00 × 3, 0.99 × 2 and minority 0.08 × 2, 0.03, 0.02 × 2.", "The band gap is indirect, from the zone-boundary point k = (0, 0.5, 0) to Γ. The least direct gap lies at Γ. Here k is in the reciprocal axes of the conventional cell."]}, "run_times": {"relaxation_and_ground_state": ["The learned potential PET-OMat, first guess at the structure, which DFT may not use (28 atoms): 10 s on 4 vCPUs (AMD EPYC).", "r²SCAN+U single point (28 atoms, 36 k-points, spin-polarised): 28 s on 4 vCPUs (Intel Xeon 6975P-C).", "r²SCAN+U single point, 2 runs (28 atoms, 120 k-points, spin-polarised): 19 to 20 s each on 16 vCPUs (AMD EPYC).", "r²SCAN+U relaxation (28 atoms, 36 k-points, spin-polarised, 6 steps): 33 s on 4 vCPUs (Intel Xeon 6975P-C).", "r²SCAN+U single point, 4 runs (28 atoms, spin-polarised, light settings): from 21 s to 29 s (both of those: 36 k-points) on 4 vCPUs (AMD EPYC), summing to 1.7 min.", "r²SCAN+U single point, 11 runs (spin-polarised, light settings): from 11 s (28 atoms, 36 k-points) to 20 s (56 atoms, 16 k-points) on 16 vCPUs (AMD EPYC), summing to 2.6 min.", "r²SCAN+U single point with band energies (28 atoms, 120 k-points, bands at 68 k-points, spin-polarised): 96 s on 4 vCPUs (AMD EPYC 9R45).", "r²SCAN+U single point with band energies (28 atoms, 120 k-points, bands at 8 k-points, spin-polarised): 24 s on 16 vCPUs (AMD EPYC).", "Together these used 76 vCPU-minutes."]}}